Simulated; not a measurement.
{"formula": "Bi6UO12", "space_group": "R-3", "property": "relaxed structure and formation energy", "method": {"name": "r²SCAN", "program": "dft", "known_error": "On layered and molecular crystals in our tests, it missed measured formation enthalpies by 0.09 eV per atom on average, and without dispersion forces made volumes 4% too large. Its competing phases and elements may have used any of our builds. Put on one zero, their energies agreed within 0.13 meV per atom in nine of ten, but about one magnetic run in fifty ended in another state."}, "notes": ["A learned potential took the relaxation's first steps, and DFT finished it. No distortion of lower symmetry was looked for, except any that an order of spins or orbitals brings, so the crystal may be unstable against one.", "The values with spin–orbit coupling rest on a further run, with no atom moved. All the others leave it out. With Pa to Cm we haven't tested the coupling's effect on the formation energy against measurement, and it can differ much between functionals and between programs.", "The hull is built from a list of measured and predicted phases of these elements, in the same method. Most of those were relaxed by a learned potential and then loosely by DFT, which in a few left the potential's cell as it was.", "In our tests the cohesive energies of Th to Cm missed by up to 1 eV per atom.", "Without spin–orbit coupling, which lowers free atoms of Tl, Pb, Bi and Po, the cohesive energy is too high.", "A label such as O1 counts that element's sites, in the structure's order.", "The formation energy is relative to rhombohedral Bi, α-U and O₂ molecules.", "Our list of phases has no other structure of this formula, so none was compared.", "Uranium has no stable isotope, so this crystal is radioactive.", "Where empty 5f levels set the gap, that in r²SCAN can be far narrower than a hybrid functional's, and we haven't tested it against measurement.", "With spin–orbit coupling a gap in r²SCAN is usually too narrow, so it needn't be nearer the real one than the gap without."], "values": {"formation_energy_eV_per_atom": -1.744, "energy_above_hull_meV_per_atom": 0, "cohesive_energy_eV_per_atom": 4.55, "band_gap_eV": 1.92, "gap_is_direct": false, "least_direct_gap_eV": 1.94, "density_g_per_cm3": 8.96, "volume_Å3_per_atom": 16.43, "magnetic_order": "none", "formation_energy_with_spin_orbit_eV_per_atom": -1.615, "band_gap_with_spin_orbit_eV": 1.7, "least_direct_gap_with_spin_orbit_eV": 1.74, "dimensions_of_bonding": 1, "is_polar": false, "nearest_neighbours_Å": {"U–O": 2.08, "Bi–O": 2.15}, "neighbours": {"Bi": "7 O (3 at 2.15 to 2.19 and 4 at 2.64 to 2.98 Å) [BiO₃ trigonal pyramid]", "U": "6 O at 2.08 Å [UO₆ octahedron]", "O1": "1 U at 2.08 Å and 3 Bi (1 at 2.19, 1 at 2.94 and 1 at 2.98 Å)", "O2": "4 Bi (2 at 2.15 to 2.16 and 2 at 2.64 to 2.78 Å, the nearest two 133° apart)"}, "shortest_distances_of_other_pairs_Å": {"Bi–Bi": 3.77}, "lowest_mixture_of_other_formulas": [{"formula": "Bi2O3", "space_group": "P2_1/c", "share_of_atoms": 0.526, "formation_energy_eV_per_atom": -1.284, "structure_is_from": "the Materials Project"}, {"formula": "Bi2UO6", "space_group": "Pca2_1", "share_of_atoms": 0.474, "formation_energy_eV_per_atom": -2.228, "structure_is_by_analogy": true}], "energy_above_that_mixture_meV_per_atom": -13}, "structure": {"cell": {"a": 10.614, "c": 9.598}, "sites": [["Bi", "18f", 0.0438, 0.2336, 0.6564], ["U", "3a", 0, 0, 0], ["O", "18f", 0.0384, 0.1773, 0.877], ["O", "18f", 0.0372, 0.1952, 0.3844]], "relaxed_in": "r²SCAN", "before_relaxation": {"source": "a calculated one from the Alexandria database", "space_group": "R-3", "cell": {"a": 10.591, "c": 9.664}, "sites": [["Bi", "18f", 0.0409, 0.2392, 0.6525], ["U", "3a", 0, 0, 0], ["O", "18f", 0.0327, 0.1783, 0.879], ["O", "18f", 0.0363, 0.2036, 0.3892]]}}, "notes_on_the_results": {"notes": ["Through its 7 O, Bi shares edges with 8 Bi and 1 U, and corners with 2 Bi and 1 U. Through its 6 O, U shares edges with 6 Bi, and corners with 6 Bi.", "The strongest bonds, judged by their lengths, form chains, and the shortest contact between those is Bi–O at 2.78 Å.", "The relaxed crystal is itself among the listed phases, one from Alexandria.", "No moments survive from a start with parallel spins.", "The band gap is indirect, from the zone-boundary point k = (0.5, 0, 0.5) to the zone-boundary point k = (0, 1, 0.5). The least direct gap lies at the zone-boundary point k = (0.5, 0, 0.5). Here k is in the reciprocal axes of the conventional cell."]}, "run_times": {"relaxation_and_ground_state": ["The learned potential PET-OMat, first guess at the structure, which DFT may not use (19 atoms): 9 s on 4 vCPUs (AMD EPYC).", "r²SCAN single point, 2 runs (19 atoms): 10 s (3×3×3 k-mesh) and 34 s (54 k-points, spin-polarised) on 4 vCPUs (Intel Xeon).", "r²SCAN relaxation, 2 runs (19 atoms): 30 s (144 k-points, 2 steps) and 61 s (54 k-points, 12 steps) on 16 vCPUs (Intel Xeon).", "r²SCAN single point with band energies (19 atoms, 54 k-points, bands at 32 k-points): 5 s on 16 vCPUs (AMD EPYC).", "r²SCAN single point with band energies (19 atoms, 54 k-points, bands at 18 k-points): 20 s on 4 vCPUs (Intel Xeon).", "r²SCAN+SOC single point with band energies, 2 runs (19 atoms, 3×3×3 k-mesh): 16 s (with a search for the band edges over many further k-points) and 19 s (bands at 9 k-points) on 16 vCPUs (Intel Xeon).", "Together these used 40 vCPU-minutes."]}}